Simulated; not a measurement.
{"formula": "C9H11BrN2O4", "space_group": "P2_1", "property": "spin–orbit splittings at the band edges", "method": {"name": "r²SCAN with spin–orbit coupling", "program": "dft", "known_error": "In our tests on 11 semiconductors with no atom heavier than tellurium, r²SCAN's split-off energies were typically 5% under the measured ones (in Carrier and Wei, arXiv:cond-mat/0403409), while its gaps are usually too narrow, and its spin splittings have had only one test against measurement (Sakano et al., arXiv:1205.3005)."}, "notes": ["The bands, and so the gap, were made self-consistent with spin–orbit coupling, with no atom moved.", "Coordinates of k are in the reciprocal axes of the conventional cell.", "The remaining notes are on the crystal's structure and ground state.", "In a crystal of molecules, the gap in r²SCAN+rVV10 was typically 35 to 45% narrower than by G₀W₀ in our tests."], "structure": {"cell": {"a": 5.546, "b": 7.246, "c": 13.579, "beta": 92.55}, "sites": [["C", "2a", 0.0068, 0, 0.3454], ["C", "2a", 0.0704, 0.7808, 0.1348], ["C", "2a", 0.0925, 0.8014, 0.5994], ["C", "2a", 0.1116, 0.3759, 0.361], ["C", "2a", 0.1461, 0.6141, 0.6043], ["C", "2a", 0.2127, 0.0712, 0.3031], ["C", "2a", 0.2643, 0.2591, 0.3125], ["C", "2a", 0.2901, 0.9051, 0.142], ["C", "2a", 0.3796, 0.9494, 0.2479], ["H", "2a", 0.0246, 0.0379, 0.8299], ["H", "2a", 0.0328, 0.3534, 0.659], ["H", "2a", 0.0726, 0.1357, 0.1022], ["H", "2a", 0.1497, 0.5217, 0.3686], ["H", "2a", 0.2194, 0.0392, 0.01], ["H", "2a", 0.3052, 0.5607, 0.5703], ["H", "2a", 0.3726, 0.1696, 0.0929], ["H", "2a", 0.4251, 0.3145, 0.2806], ["H", "2a", 0.409, 0.8181, 0.2862], ["H", "2a", 0.4356, 0.8339, 0.1056], ["H", "2a", 0.4451, 0.5164, 0.7567], ["O", "2a", 0.1146, 0.6235, 0.1811], ["O", "2a", 0.1176, 0.3217, 0.9092], ["O", "2a", 0.2549, 0.0893, 0.5756], ["O", "2a", 0.397, 0.8592, 0.494], ["N", "2a", 0.2337, 0.0744, 0.0839], ["N", "2a", 0.2594, 0.9254, 0.5528], ["Br", "2a", 0.2727, 0.8247, 0.8814]], "relaxed_in": "r²SCAN+rVV10", "starting_structure": "a measured one from the Crystallography Open Database"}, "values": {"r²SCAN_gap_without_the_coupling_eV": 3.17, "r²SCAN_gap_with_the_coupling_eV": 3.11, "valence_top_at": "near k = (0.42, 0, 0.17)", "conduction_bottom_at": "near k = (0.38, 0, 0.08)", "valence_spin_splitting_meV": 15, "valence_spin_splitting_coefficient_α_eV_Å": 0.09, "conduction_spin_splitting_meV": 0}, "ground_state": {"method": "r²SCAN+rVV10", "program": "dft", "energy_above_hull_meV_per_atom": 298, "magnetic_order": "none"}, "notes_on_the_results": {"notes": ["Without the coupling, neither edge is a threefold level that lies clear of the other bands, so no split-off energy is given.", "Spins at the valence edge: the band's two branches lie 15 meV apart. The edge lies 0.119 Å⁻¹ from the zone-boundary point k = (0.5, 0, 0), where time reversal makes them meet, and 7.8 meV higher than the band there. Near that point they part by 2αk, with a linear coefficient α of 0.09 eV Å roughly along [3 0 −1], under 0.05 along [0 1 0], and next to nothing at right angles to both. The spins keep mostly to one axis, roughly along [3 0 2]. Their component along it makes up 93% of their squared length, with each direction of k weighted by its splitting squared. But the spin–orbit field that splits the branches keeps less to one axis than the spins do, since they follow it more fully along some axes than along others. The field's share, which is the largest α² over the sum of α² along α's three principal axes, is 80%, and counts as the overall share. Rashba's pattern makes up 43% of the spins' squared length, with the same weights.", "Spins at the conduction edge: the band's two branches lie within 1 meV of each other. The edge lies 0.145 Å⁻¹ from the zone-boundary point k = (0.5, 0, 0), where time reversal makes them meet, and 29 meV lower than the band there. That is more than the splitting, so the edge has been moved by something else, and no linear coefficient describes it.", "The remaining notes are on the crystal's structure and ground state.", "Its volume ends 7% smaller than in the measured structure from which it began. The calculation leaves out thermal and zero-point expansion."]}, "run_times": {"this_property": ["r²SCAN single point (54 atoms, 16 k-points): 25 s on 4 vCPUs (Intel Xeon).", "r²SCAN single point (54 atoms, 72 k-points): 21 s on 16 vCPUs (AMD EPYC).", "r²SCAN single point with band energies, 3 runs (54 atoms, 16 k-points): from 14 s (bands at 20 k-points) to 32 s (bands at 57 k-points) on 16 vCPUs (AMD EPYC), summing to 72 s.", "r²SCAN+SOC single point with band energies (54 atoms, 16 k-points, with a search for the band edges over many further k-points): 1.8 min on 16 vCPUs (AMD EPYC).", "Together these used 56 vCPU-minutes."]}}